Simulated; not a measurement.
{"formula": "CdSe", "space_group": "F-43m", "property": "point defect", "of": {"defect": "As on Se's site"}, "method": {"name": "r²SCAN+rVV10 supercell at one k-point, searched from several starting structures in PBEsol, corrected for its size, and set against HSE06's band edges", "program": "VASP 6.6.1, with our DFT code for the band edges and the permittivity, and pydefect 0.10.1 for the correction", "known_error": "Twenty-four acceptors' levels were 0.26 eV from measured ones on average, and mostly too deep, and localised holes were up to 0.8 eV too deep; formation energies were 0.5 eV off for Schottky and Frenkel pairs, nearly all in halides, and a like calculation of neutral oxygen vacancies was 0.8 eV off."}, "notes": ["Charges from +1 to −1 were calculated, in a supercell of 54 atoms whose images lie 12.9 Å apart. There, at one mean-value k-point, away from Γ, VASP relaxed seven defect structures with PBEsol, and then, with r²SCAN+rVV10, the best at each charge that the defect held. A relaxation stops, often at its first step in the second functional, once it is predicted to gain under 4 meV more in the first or 8 meV in the second, and that gain is counted. One that runs out of steps may have up to 50 meV left. The size correction (after Kumagai and Oba) uses a static permittivity of 9.9.", "Each charge's spin was chosen in PBEsol, at a k-point that splits degenerate levels, so a higher one may be the true one. Only the nearest neighbours are listed, so longer bonds may be left out."], "caution": "Some of these results are doubtful; see the notes after them.", "values": {"host_band_gap_eV": 1.52, "stable_charges": [1, 0, -1], "transition_levels": [{"charges": "+1/0", "above_valence_band_eV": null, "below_conduction_band_eV": null}, {"charges": "0/-1", "above_valence_band_eV": 0.83, "below_conduction_band_eV": 0.69, "kind": "hole localised at the defect"}], "formation_energy_with_fermi_level_at_valence_band_top_eV": {"+1": 0.9, "0": 0.93, "-1": 1.77}, "formation_energy_with_fermi_level_in_mid_gap_eV": 0.93, "growth_for_these_energies": {"favours_the_defect": "most", "chemical_potentials_from_elements_at_0_K_eV": {"As": -0.1, "Se": -1.26}, "in_equilibrium_with": ["solid CdAs from the Materials Project"]}, "unpaired_electrons": {"+1": 2, "0": 1, "-1": 0}}, "measured": ["Measured on CdSe (P63mc): defect level above the valence band 750 meV, or 0.75 eV (for As, acceptor).", "Measured on CdSe (P63mc): defect level above the valence band 750 meV (for As, acceptor)."], "structure": {"cell": {"a": 6.101}, "sites": [["Cd", "4a", 0, 0, 0], ["Se", "4c", 0.25, 0.25, 0.25]], "relaxed_in": "r²SCAN+rVV10", "starting_structure": "a calculated one from the Materials Project"}, "ground_state": {"method": "r²SCAN+rVV10", "program": "our DFT code", "energy_above_hull_meV_per_atom": 0, "magnetic_order": "none"}, "notes_on_the_results": {"notes": ["Aligned by the mean electrostatic potential, HSE06's valence-band top lies 0.27 eV below r²SCAN+rVV10's, and its conduction-band bottom 0.25 eV above r²SCAN+rVV10's, whose gap is 1.01 eV with the supercell's settings. Unless it is said below, a deep level stays put while those edges move, so its depth changes by that edge's shift.", "The level (+1/0) isn't settled, since if the localised hole comes out too deep, it comes out too near the valence band. The crossing (+1/−1) doesn't depend on that, and lies 0.43 eV above the valence-band top. At the level (0/−1) the hole is localised on a single As (one with 4 Cd neighbours). Its energy is taken from the orbital that it empties, in the distorted cell with that orbital filled, since r²SCAN would spread it out, and moves with the valence-band top from r²SCAN to HSE06. In our tests holes that spread this far over their neighbours came out 0.2 to 0.3 eV too deep in a cell of the usual size.", "At a charge of −1, it has 4 Cd at 2.54 Å, where Se had 4 Cd at 2.64 Å. At a charge of +1, with two unpaired electrons and 30% of the atoms' spin on one As, it has 4 Cd at 2.61 to 2.67 Å, where Se had 4 Cd at 2.64 Å. At a charge of 0 the defect has the localised hole. 35% of its orbital is on one As, with 21% in all on two Se and 16% in all on two Cd nearby. The As's 4 bonds to Cd, of 2.54 Å, lengthen by between 0.03 and 0.12 Å.", "The following capture's numbers are only for information, and aren't settled, since the carrier is loosely trapped, and in GaN such a one's emission came out 0.8 eV too low. At a charge of 0 the defect can capture an electron from the conduction-band bottom, which frees 0.69 eV. The atoms then move, by 3.2 amu^½ Å in mass-weighted distance, and give 0.26 eV to phonons, so the emission peaks at 0.43 eV. Of that relaxation, 0.09 eV is the correction for the cell's size, mostly for the ions' polarisation beyond it. The motion and its forces are only those within the cell. By the forces that set off that motion, the phonons' mean energy is 19 meV, and so the Huang–Rhys factor is 13. That makes the band 0.17 eV wide at half its height in the cold, and 0.28 eV at 300 K. The two states' parabolas cross 0.18 eV up, which is the classical barrier to capture without light. Any error in HSE06's gap passes into these energies.", "These numbers aren't settled, and are only for information. Counted from the valence-band top, the runs put the level (+1/0) at 0.03 eV.", "The remaining notes are on the crystal's structure and ground state.", "At its size, the gap in r²SCAN+rVV10 is typically 20 to 40% too narrow, by our tests, and can be under half the real one."]}, "run_times": {"this_property": ["Our DFT code, r²SCAN single point, 2 runs (2 atoms): 3 s (6×6×6 k-mesh) and 4 s (9×9×9 k-mesh) on 4 vCPUs (Intel Xeon).", "Our DFT code, r²SCAN single point with band energies, 3 runs (2 atoms): from 3 s (6×6×6 k-mesh, bands at 2 k-points) to 4 s (7×7×7 k-mesh, bands at 4 k-points) on 4 vCPUs, summing to 11 s.", "Our DFT code, HSE06 single point with band energies (2 atoms, 7×7×7 k-mesh, bands at 1 k-point): 12 s on 16 vCPUs (AMD EPYC).", "Our DFT code, r²SCAN DFPT Γ-point phonons, permittivity and Born charges with their ground state (2 atoms, 7×7×7 k-mesh, 10×10×10 k-mesh for the density and further k-points of its own for the field's response): 19 s on 4 vCPUs (AMD EPYC).", "pydefect, finite-size charge corrections, 13 runs: 2 to 3 s each on 4 vCPUs, summing to 32 s.", "Its runs, timed or not, include those on the perfect crystal, and any on an element, but not those behind its hull of competing phases."]}}